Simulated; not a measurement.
{"formula": "WC", "space_group": "P-6m2", "property": "the elastic constants, and the bulk, shear and Young's moduli", "method": {"name": "small strains, starting from the crystal as relaxed in rVV10", "program": "VASP 6.6.1", "run_in": "rVV10", "as_run": ["VASP strained the relaxed crystal, in rVV10."], "in_general": "The cell is strained slightly along each independent direction, its atoms are relaxed, and the elastic constants are read from the stresses, in the ground state's own method and magnetic order. The moduli are Hill's means for a dense polycrystal at 0 K. They say how a perfect crystal gives at first, and nothing of when it yields or breaks. Our DFT code, VASP or ABINIT gives the forces and stresses, and our own scripts fit the constants to them. Outside our DFT code they also relax the atoms, and they correct VASP's stress for its cutoff."}, "notes": ["VASP strained the relaxed crystal, in rVV10."], "structure": {"cell": {"a": 2.943, "c": 2.868}, "sites": [["W", "1a", 0, 0, 0], ["C", "1d", "1/3", "2/3", 0.5]], "relaxed_in": "rVV10", "starting_structure": "a measured one from the Crystallography Open Database"}, "values": {"bulk_modulus_in_GPa": 369, "shear_modulus_in_GPa": 270, "Young's_modulus_in_GPa": 652}, "notes_on_the_results": {"notes": ["Elastic constants in GPa (atoms relaxed under strains of about 2%, x along a and y in the plane of a and b): C₁₁ = 674, C₁₂ = 218, C₁₃ = 161, C₃₃ = 908, C₄₄ = 285.", "A polycrystal, by Hill's mean: bulk modulus 369 GPa, shear modulus 270 GPa, Young's modulus 652 GPa, Poisson's ratio 0.21."]}, "run_times": {"this_calculation": ["The learned potential PET-OMat, finite-difference Hessian to precondition DFT's relaxation, 4 runs (2 atoms): 1 to 8 s each on 4 vCPUs (Intel Xeon), summing to 18 s.", "VASP, rVV10 relaxation in a fixed cell for the elastic constants, 4 runs (2 atoms, 28×28×28 k-mesh): from 54 s (1 step) to 16 min (3 steps) on 16 vCPUs (AMD EPYC), summing to 27 min.", "Together these used 7.2 vCPU-hours."]}}